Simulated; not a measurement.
{"formula": "MgZrRh", "space_group": "Pnma", "property": "electric field gradients and quadrupole couplings", "method": {"name": "r²SCAN", "program": "dft", "known_error": "In our tests on 74 crystals, 83 quadrupole couplings of various elements lay typically 10% from the measured ones, and within 25% four times in five, though small ones can be far off."}, "notes": ["The gradients are for atoms at rest. Vzz is the tensor's principal value of largest size. A coupling is the size of eQVzz/h, for the isotope's tabulated quadrupole moment Q (Stone, IAEA, INDC(NDS)-0833, 2021)."], "caution": "Some of these results are doubtful; see the notes after them.", "structure": {"cell": {"a": 6.416, "b": 4.322, "c": 8.001}, "sites": [["Mg", "4c", 0.1382, 0.25, 0.0592], ["Zr", "4c", 0.0366, 0.25, 0.6715], ["Rh", "4c", 0.224, 0.25, 0.3829]], "relaxed_in": "r²SCAN", "starting_structure": "a calculated one from the Alexandria database"}, "values": {"sites": {"Mg": {"Vzz_1e21_V_per_m2": 0.9, "asymmetry": 0.91, "Vzz_axis": "at 52° to its shortest bond (to Rh)", "isotope": "25Mg", "quadrupole_coupling_size_MHz": 4.33, "highest_NQR_line_MHz": 1.16}, "Zr": {"Vzz_1e21_V_per_m2": 4.39, "asymmetry": 0.11, "isotope": "91Zr", "quadrupole_coupling_size_MHz": 18.7, "highest_NQR_line_MHz": 5.59}, "Rh": {"Vzz_1e21_V_per_m2": 8.73, "asymmetry": 0.81}}}, "ground_state": {"method": "r²SCAN", "program": "dft", "energy_above_hull_meV_per_atom": 34, "magnetic_order": "none"}, "notes_on_the_results": {"notes": ["At Zr and Rh, a coarser mesh of k-points may change the gradient by up to a quarter, or by 0.04 × 10²¹ V/m² where it is small.", "Where the asymmetry is near 1, Vzz's sign and axis say little.", "The remaining notes are on the crystal's structure and ground state.", "The crystal lies 34 meV per atom above another structure of this formula, one built by analogy with a form of MgRhGe, in space group Pnma too but with its atoms arranged differently."]}, "run_times": {"this_property": ["r²SCAN single point with electric field gradients, 2 runs (12 atoms): 14 s (420 k-points) and 15 s (840 k-points) on 16 vCPUs (Intel Xeon)."]}}